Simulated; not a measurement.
{"film": "amorphous In–Ga–Zn oxide (In:Ga:Zn = 1:1:4)", "defect": "an oxygen vacancy", "method": "Plane-wave PAW DFT in VASP 6.6.1, with the potentials In_d, Ga_d_GW, Zn, O and H, at 450 eV, in a periodic amorphous cell of about 72 metal atoms, made self-consistent at the one k-point (¼, ¼, ¼). Each run begins with a rough one in PBEsol, which in a charged cell gives a BRMIX warning, as it starts from neutral atoms. Every run is a single point at a structure that r²SCAN relaxed in our DFT code, in a cell that a learned potential had quenched. A defect's structure is a minimum from a search about one site. It needn't be the lowest there, nor its charge the stable one. The cell has one defect for about 100 O, and a uniform background cancels any charge. Its O are matched to the perfect film's by the least movement, which also names any vacant site, and a distance from the defect is from the nearest of that site and its H. r²SCAN and LAK are meta-GGAs, and HSE06 is a screened hybrid. A quadrupole coupling, as NMR sees it, is C_Q = eQV_zz/h, where V_zz is the largest principal value in size of the electric field gradient at the nucleus, with the atoms at rest and no spin. η is that tensor's asymmetry, from 0 to 1, and near 1 the sign of C_Q means little. Q is 2.85783 for ²H, −25.58 for ¹⁷O, 772 for ¹¹⁵In, 107 for ⁷¹Ga and 122 for ⁶⁷Zn, in mb (Pyykkö, Mol. Phys. 116, 1328, 2018), the last good to 8%. The cores are frozen, so their polarisation is left out. The atoms described are any H, any hydroxyl's O, the nearest metal to any H on metal and, where electrons are trapped, the nearby metal or pair of metals whose spheres gain most s electrons in r²SCAN. Beside an H, those must also match the metals that hold the electrons in our DFT code. If that leaves no O or no metal, the most changed one is added, which is that within 4 Å whose 1s level the defect moves most, up or down. In, Ga and Zn count as bonded to O within 2.65, 2.35 and 2.5 Å, and to H within 2.45, 2.2 and 2.25, and H to O within 1.3.", "film's_making": "The film is modelled by 6 cubic, periodic and stoichiometric cells of 156 atoms, with no surface and no hydrogen of their own. A learned potential cooled each from a melt, at 10 K/ps from 1,900 to 700 K, at no pressure. 2 more of this film's cells were dropped for beginning to crystallise. r²SCAN relaxed the cells to zero pressure, though a cube keeps a shear stress of about 1 GPa, and aged them: it put a vacancy (neutral, and +2) or a proton at each O, or a hydride beside each metal atom, relaxed, undid that and relaxed again, and kept any form that was over 0.04 eV lower with no O–O or metal–metal bond. A wider search can still find lower ones. A sputtered or ALD film isn't made so, and its structure may differ.", "known_errors": "Against PySCF's r²SCAN with all electrons in 11 small molecules, the gradients at In, Ga and Zn were on average 10 to 12% too small with the usual potentials, and 2 to 4% with semicore ones, which free the next s and p shells. With either they were about 4% too small at O, and 3% too large at H. In four cells of amorphous InGaZnO₄, semicore potentials raised In's by 10%, Ga's by 9% and Zn's by 4%. No value here is corrected for that. In five defects' cells with the usual potentials, a cutoff of 600 eV or four k-points moved an element's in r²SCAN by under 1% on average. No larger cell was tried, and no second code has repeated a film.", "lab_check": "Against seven measured couplings of Zn, Ga and O in crystalline oxides and hydroxides, r²SCAN's median miss was 20%, which misses our bar of 15%, LAK's 20% and HSE06's 18%. r²SCAN's were 20 to 26% too small at three Ga, 43% at the one Zn, and up to 17% too large at three O. With semicore potentials, which we tried afterwards, its median miss was 18%. We found none at In or H, or in a film.", "series": "Quadrupole couplings: oxygen vacancies in amorphous In–Ga–Zn oxide (In:Ga:Zn = 1:1:4)", "cell": {"name": "cell 1, site 131", "atoms_with_no_defect": "In12 Ga12 Zn48 O84", "side_Å": 12.49, "film's_density_g/cm³": 5.7}, "charge": "+2", "metals_about_the_vacant_site_in_the_perfect_film": "GaZn3", "atoms_within_4_Å_of_the_defect_or_described_below,_by_their_numbers_in_this_cell,_xyz_in_Å": "the vacant site: 0.00 0.00 0.00; Zn 27: -0.71 0.88 1.42; O 120: -1.89 -0.28 0.51; O 115: 0.56 1.97 0.43; Zn 70: 1.78 -1.33 0.54; Zn 50: -1.17 -1.97 0.22; Ga 20: 0.55 1.73 -1.44; O 104: -0.34 0.44 -2.45; O 149: 0.44 -2.16 1.51; O 110: -0.66 -2.47 -1.53; O 126: 2.80 0.20 1.13; Ga 13: -0.23 -1.35 -2.88; O 89: -0.01 0.41 3.22; O 140: 2.39 1.86 -1.48; Zn 26: 1.90 0.55 2.90; O 112: -1.84 2.45 1.81; O 151: -0.91 2.97 -1.77; Zn 24: -0.37 -1.55 3.22; In 8: 2.75 2.32 0.58; O 97: 2.89 -2.19 -0.81; Zn 36: -1.65 3.34 0.00; Zn 67: -3.49 -0.67 1.46", "about_this_form": ["The film doesn't go back once this defect is undone, so its changes include a lasting rearrangement."], "nuclei": [{"nucleus": "¹⁷O of atom 120", "is": "the most changed O within 4 Å", "neighbours_(and_how_many_O_each_metal_has)": "Zn at 1.87 Å (4 O), Zn at 1.89 Å (4 O), Zn at 1.89 Å (5 O)", "from_the_defect_Å": 1.98, "in_the_perfect_film": "Zn at 1.87 Å (3 O), Zn at 2.02 Å (5 O), Zn at 2.06 Å (4 O), Zn at 2.14 Å (5 O)", "moved_from_there_Å": 1.4, "in_the_perfect_film_in_r²SCAN": {"C_Q_MHz": -3.26, "η": 0.99}, "C_Q_MHz": {"r²SCAN": 3.6, "LAK": 3.35, "HSE06": 3.74}, "η": {"r²SCAN": 0.27, "LAK": 0.25, "HSE06": 0.26}}, {"nucleus": "⁶⁷Zn of atom 50", "is": "the most changed metal within 4 Å", "neighbours": "O at 1.87, 1.88, 2.07 and 2.21 Å; nearest metal Zn at 2.88 Å", "from_the_defect_Å": 2.3, "in_the_perfect_film": "O at 1.87, 1.87 and 2.00 Å; nearest metal Ga at 2.83 Å", "moved_from_there_Å": 1.55, "in_the_perfect_film_in_r²SCAN": {"C_Q_MHz": 46.8, "η": 0.74}, "C_Q_MHz": {"r²SCAN": 33.4, "LAK": 33.8, "HSE06": 34.0}, "η": {"r²SCAN": 0.83, "LAK": 0.83, "HSE06": 0.88}}], "other_atoms_within_4_Å": {"columns": "the atom (and its neighbours), its distance from the defect in Å, C_Q in MHz in the perfect film in r²SCAN, the same here in r²SCAN, LAK and HSE06, and η here in r²SCAN", "rows": ["Zn 27 (4 O) 1.82 15.0 -15.1 -15.3 -16.0 0.78", "O 115 (InGaZn, was InZn3) 2.09 3.32 3.51 3.35 3.62 0.53", "Zn 70 (3 O, was 4 O) 2.29 11.5 51.8 52.8 52.5 0.34", "Ga 20 (4 O) 2.31 -25.6 26.7 26.9 27.7 0.59", "O 104 (Ga2Zn) 2.51 4.25 5.75 5.38 5.94 0.57", "O 149 (Zn4) 2.67 -2.51 -2.72 -2.58 -2.82 0.27", "O 110 (GaZn2) 2.98 5.22 4.31 3.96 4.53 0.40", "O 126 (InZn3) 3.03 3.49 3.76 3.57 3.92 0.65", "Ga 13 (4 O) 3.19 -13.5 12.1 12.1 12.7 0.42", "O 89 (Zn4) 3.25 -2.15 -1.85 -1.76 -1.92 0.80", "O 140 (InGaZn) 3.37 -4.71 -3.25 -3.17 -3.35 0.65", "Zn 26 (4 O, was 5 O) 3.51 6.0 -10.2 -10.4 -10.7 0.11", "O 112 (GaZn3) 3.56 -2.37 -3.75 -3.60 -3.91 0.54", "O 151 (GaZn3) 3.57 -1.35 1.12 1.02 1.19 0.83", "Zn 24 (4 O) 3.59 2.8 16.3 16.6 16.5 0.30", "In 8 (5 O) 3.64 163 202 200 215 0.82", "O 97 (InZn3) 3.72 3.72 4.13 3.92 4.32 0.33", "Zn 36 (4 O) 3.73 16.3 -21.3 -21.7 -22.1 0.90", "Zn 67 (5 O) 3.84 -13.1 23.8 24.3 24.1 0.84"]}, "run_times": ["r²SCAN ground state, with core levels and field gradients, in VASP, 2 runs (155 to 156 atoms): 545 to 739 s each on 16 vCPUs (AMD EPYC, Intel Xeon).", "LAK ground state, with core levels and field gradients, in VASP (155 atoms): 929 s on 16 vCPUs (Intel Xeon).", "HSE06 ground state, with core levels and field gradients, in VASP (155 atoms): 2,472 s on 16 vCPUs (Intel Xeon)."]}